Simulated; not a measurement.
{"formula": "ScHf2Ru3", "space_group": "P4/mmm", "property": "electric field gradients and quadrupole couplings", "method": {"name": "r²SCAN", "program": "dft", "known_error": "In our tests on 74 crystals, 83 quadrupole couplings of various elements lay typically 10% from the measured ones, and within 25% four times in five, though small ones can be far off."}, "notes": ["The gradients are for atoms at rest. Vzz is the tensor's principal value of largest size. A coupling is the size of eQVzz/h, for the isotope's tabulated quadrupole moment Q (Stone, IAEA, INDC(NDS)-0833, 2021). A site's number counts its element's sites in the structure's order.", "Spin–orbit coupling is left out, which can move the gradients at and beside Hf. In our tests it moved some heavy elements' by next to nothing, and Bi's in Bi₂Se₃ by over half."], "caution": "Some of these results are doubtful; see the notes after them.", "values": {"sites": {"Sc": {"Vzz_1e21_V_per_m2": -0.24, "asymmetry": 0.0, "Vzz_axis": "along c", "isotope": "45Sc", "quadrupole_coupling_size_MHz": 1.26, "highest_NQR_line_MHz": 0.269}, "Hf": {"Vzz_1e21_V_per_m2": 0.96, "asymmetry": 0.0, "isotope": "177Hf", "quadrupole_coupling_size_MHz": 78.0, "highest_NQR_line_MHz": 16.7}, "Ru1": {"Vzz_1e21_V_per_m2": -0.96, "asymmetry": 0.0, "isotope": "101Ru", "quadrupole_coupling_size_MHz": 10.7, "highest_NQR_line_MHz": 3.22}, "Ru2": {"Vzz_1e21_V_per_m2": null}}}, "structure": {"cell": {"a": 3.219, "c": 9.657}, "sites": [["Sc", "1a", 0, 0, 0], ["Hf", "2g", 0, 0, 0.3304], ["Ru", "1d", 0.5, 0.5, 0.5], ["Ru", "2h", 0.5, 0.5, 0.1703]], "relaxed_in": "r²SCAN", "starting_structure": "a calculated one from the Alexandria database"}, "ground_state": {"method": "r²SCAN", "program": "dft", "energy_above_hull_meV_per_atom": 0, "magnetic_order": "none"}, "notes_on_the_results": {"notes": ["In 10²¹ V/m², Vzz comes out as +0.04 (asymmetry 0.00) at Ru2. That isn't given as a value, since it changes much with the k-points.", "At Hf and Ru1, a coarser mesh of k-points may change the gradient by up to a quarter, or by 0.04 × 10²¹ V/m² where it is small."]}, "run_times": {"this_property": ["r²SCAN single point with electric field gradients (6 atoms, 3,888 k-points): 14 s on 16 vCPUs (AMD EPYC).", "r²SCAN single point with electric field gradients (6 atoms, 1,960 k-points): 26 s on 4 vCPUs (AMD EPYC).", "Together these used 5.5 vCPU-minutes."]}}